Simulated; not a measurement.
{"film": "amorphous In–Ga–Zn oxide (In:Ga:Zn = 5:1:3)", "defect": "an oxygen vacancy", "method": "Plane-wave PAW DFT in VASP 6.6.1, with the potentials In_d, Ga_d_GW, Zn, O and H, at 450 eV, in a periodic amorphous cell of about 72 metal atoms, made self-consistent at the one k-point (¼, ¼, ¼). Each run begins with a rough one in PBEsol, which in a charged cell gives a BRMIX warning, as it starts from neutral atoms. Every run is a single point at a structure that r²SCAN relaxed in our DFT code, in a cell that a learned potential had quenched. A defect's structure is a minimum from a search about one site. It needn't be the lowest there, nor its charge the stable one. The cell has one defect for about 100 O, and a uniform background cancels any charge. Its O are matched to the perfect film's by the least movement, which also names any vacant site, and a distance from the defect is from the nearest of that site and its H. The O K edge is the absorption of X-rays by one O's 1s electron, in the dipole approximation, as the mean of three polarisations. The cell is made self-consistent, without spin, with a whole 1s electron or half of one taken from that O and from the cell, in the meta-GGA r²SCAN or LAK. With that density held, the empty levels are found at four special k-points. A line's energy is its level, plus the cost in total energy of the whole hole in the same functional, plus one constant for each method, which puts crystalline ZnO's highest peak at 537.6 eV, the median of seven published spectra, which span 1.1 eV. Lines are Gaussians, 1 eV wide at half height, and there are no vibrations or excitations of a second electron. Everything is for 528 to 548 eV. The edge is where the cross-section first reaches 0.25 Mb, the mean energy is weighted by it, and a peak is a maximum that stands out by 3% of the highest. An initial-state shift is the depth of r²SCAN's 1s level with no hole, less the mean in the perfect cell. For that, the levels of the half of the atoms that lie furthest from the defect are aligned with the perfect cell's. The O is the hydroxyl's, or at a vacancy the one within 4 Å whose level the vacancy changes most, up or down. It's compared with the O at the same site of the perfect film. A film's spectrum would be the mean over all its O. In, Ga and Zn count as bonded to O within 2.65, 2.35 and 2.5 Å, and to H within 2.45, 2.2 and 2.25, and H to O within 1.3.", "film's_making": "The film is modelled by 6 cubic, periodic and stoichiometric cells of 168 atoms, with no surface and no hydrogen of their own. A learned potential cooled each from a melt, at 10 K/ps from 1,900 to 700 K, at no pressure. 2 more of this film's cells were dropped for beginning to crystallise. r²SCAN relaxed the cells to zero pressure, though a cube keeps a shear stress of about 1 GPa, and aged them: it put a vacancy (neutral, and +2) or a proton at each O, or a hydride beside each metal atom, relaxed, undid that and relaxed again, and kept any form that was over 0.04 eV lower with no O–O or metal–metal bond. A wider search can still find lower ones. A sputtered or ALD film isn't made so, and its structure may differ.", "known_errors": "At three sites in r²SCAN with a whole hole, a 3×3×3 mesh in place of the four k-points changed the cross-section by 1% on average, and moved the edge and peaks by at most 0.1 eV, though a faint peak can come or go. No larger cell was tried, and no second code has repeated a spectrum.", "lab_check": "Six measured peaks of crystalline β-Ga₂O₃, In₂O₃ and Mg(OH)₂ were compared with our nearest ones. On the scale that we had fixed beforehand, from the highest peaks of ZnO and MgO, r²SCAN's with a whole hole were 1.0 eV off on average, or 30% of the peaks' spacing, which misses our bar of 15%. That matched different peaks of MgO, so after seeing the spectra we set the scale here on ZnO alone. On it the miss is 0.5 eV (15%) with a whole hole in either functional, which is no fresh test. Half a hole does as well on the oxides, but gives no separate first peak in the hydroxide. The heights weren't checked, and we found no measured spectrum of a film like these or of a defect.", "series": "O K edges: oxygen vacancies in amorphous In–Ga–Zn oxide (In:Ga:Zn = 5:1:3)", "cell": {"name": "cell 4, site 101", "atoms_with_no_defect": "In40 Ga8 Zn24 O96", "side_Å": 13.02, "film's_density_g/cm³": 6.31}, "charge": "0", "metals_about_the_vacant_site_in_the_perfect_film": "In2GaZn", "atoms_within_4_Å_of_the_defect_or_described_below,_by_their_numbers_in_this_cell,_xyz_in_Å": "the vacant site: 0.00 0.00 0.00; In 13: -0.11 -1.51 0.56; In 29: -1.80 0.80 -0.24; O 85: 0.84 2.12 0.47; Zn 62: 0.98 1.04 2.05; O 151: -0.76 0.73 -2.28; O 145: 1.23 -0.90 2.25; Ga 45: 0.97 0.28 -2.60; O 77: 1.18 -1.54 -2.35; O 132: -1.44 -2.05 2.12; O 95: -2.96 0.47 1.51; O 123: -0.31 -3.34 -0.42; O 136: -3.08 -0.66 -1.33; O 94: 2.38 1.33 -2.15; Zn 56: -1.95 -0.81 -2.90; O 155: 2.56 -2.52 0.23; O 141: -1.85 3.00 0.94; O 120: 3.51 0.85 0.86; In 26: 2.81 2.40 -0.41; O 116: -0.49 1.38 3.45; In 23: 3.28 -1.13 1.62; Zn 59: -2.13 1.92 2.63; In 21: -0.01 3.99 0.20", "about_this_form": ["In r²SCAN this form's highest filled level lies 0.3 to 0.7 eV under the conduction edge. "], "O": "atom 155", "is": "the most changed O within 4 Å", "neighbours_(and_how_many_O_each_metal_has)": "In at 2.07 Å (5 O), In at 2.09 Å (6 O), In at 2.20 Å (6 O)", "from_the_defect_Å": 3.6, "in_the_perfect_film": "In at 2.13 Å (6 O), In at 2.16 Å (5 O), In at 2.27 Å (5 O), In at 2.28 Å (6 O)", "moved_from_there_Å": 0.17, "initial-state_shift_in_r²SCAN_eV": -0.22, "of_which_the_change_from_the_perfect_film_eV": -0.48, "absorption_in_the_perfect_film": {"cross-section_in_Mb_at_every_0.5_eV_from_528_eV": {"r²SCAN, whole hole": "0.00 0.00 0.00 0.00 0.00 0.01 0.04 0.13 0.30 0.63 1.03 1.30 1.22 0.90 0.65 0.57 0.60 0.68 0.73 0.79 0.83 0.78 0.70 0.61 0.49 0.41 0.38 0.37 0.36 0.33 0.27 0.24 0.25 0.26 0.26 0.27 0.28 0.27 0.25 0.24 0.23", "r²SCAN, half a hole": "0.00 0.00 0.00 0.00 0.01 0.04 0.09 0.19 0.36 0.62 0.96 1.25 1.30 1.07 0.78 0.69 0.73 0.79 0.90 0.99 1.02 1.01 0.94 0.80 0.65 0.55 0.52 0.50 0.46 0.39 0.33 0.32 0.31 0.31 0.32 0.31 0.30 0.29 0.26 0.25 0.25", "LAK, whole hole": "0.00 0.00 0.00 0.00 0.00 0.01 0.05 0.13 0.30 0.62 1.01 1.28 1.22 0.91 0.66 0.57 0.60 0.67 0.69 0.73 0.77 0.73 0.66 0.58 0.48 0.40 0.37 0.36 0.35 0.32 0.28 0.24 0.25 0.26 0.27 0.28 0.28 0.26 0.25 0.23 0.23"}, "peaks_in_eV_(and_Mb)": {"r²SCAN, whole hole": "533.6 (1.31), 537.9 (0.83)", "r²SCAN, half a hole": "533.8 (1.32), 538.1 (1.02)", "LAK, whole hole": "533.6 (1.30), 538.0 (0.77)"}, "edge_eV": {"r²SCAN, whole hole": 531.89, "r²SCAN, half a hole": 531.72, "LAK, whole hole": 531.89}, "mean_energy_eV": {"r²SCAN, whole hole": 537.84, "r²SCAN, half a hole": 537.99, "LAK, whole hole": 537.83}}, "absorption_with_the_defect": {"cross-section_in_Mb_at_every_0.5_eV_from_528_eV": {"r²SCAN, whole hole": "0.00 0.00 0.00 0.00 0.02 0.06 0.16 0.33 0.56 0.77 0.92 0.97 0.89 0.71 0.57 0.58 0.61 0.60 0.69 0.77 0.75 0.73 0.67 0.61 0.54 0.46 0.41 0.38 0.37 0.36 0.33 0.29 0.27 0.28 0.29 0.30 0.30 0.29 0.27 0.27 0.29", "r²SCAN, half a hole": "0.00 0.00 0.00 0.01 0.05 0.11 0.23 0.41 0.58 0.72 0.88 1.06 1.04 0.80 0.69 0.68 0.67 0.73 0.83 0.87 0.93 0.93 0.87 0.80 0.71 0.61 0.52 0.49 0.47 0.44 0.39 0.35 0.34 0.34 0.35 0.34 0.32 0.29 0.29 0.30 0.31", "LAK, whole hole": "0.00 0.00 0.00 0.00 0.02 0.07 0.17 0.33 0.56 0.76 0.91 0.95 0.89 0.71 0.57 0.59 0.61 0.59 0.65 0.72 0.70 0.69 0.64 0.59 0.53 0.45 0.40 0.37 0.37 0.36 0.33 0.29 0.27 0.28 0.30 0.31 0.30 0.28 0.26 0.27 0.28"}, "peaks_in_eV_(and_Mb)": {"r²SCAN, whole hole": "533.4 (0.97), 537.5 (0.77), 545.7 (0.31)", "r²SCAN, half a hole": "533.7 (1.09), 538.2 (0.95)", "LAK, whole hole": "533.5 (0.95), 537.5 (0.72), 545.5 (0.31)"}, "edge_eV": {"r²SCAN, whole hole": 531.3, "r²SCAN, half a hole": 531.05, "LAK, whole hole": 531.28}, "mean_energy_eV": {"r²SCAN, whole hole": 537.97, "r²SCAN, half a hole": 538.06, "LAK, whole hole": 537.96}}, "change_from_the_perfect_film_eV": {"edge": {"r²SCAN, whole hole": -0.59, "r²SCAN, half a hole": -0.66, "LAK, whole hole": -0.6}, "mean energy": {"r²SCAN, whole hole": 0.13, "r²SCAN, half a hole": 0.07, "LAK, whole hole": 0.13}}, "run_times": ["r²SCAN ground state, with core levels and field gradients, in VASP, 2 runs (167 to 168 atoms): 646 to 787 s each on 16 vCPUs (AMD EPYC, Intel Xeon).", "r²SCAN single point with a core hole, and its absorption at that density, in VASP, 2 runs (167 to 168 atoms): 2,298 to 2,483 s each on 16 vCPUs (AMD EPYC).", "r²SCAN single point with half a core hole, and its absorption at that density, in VASP, 2 runs (167 to 168 atoms): 2,228 to 2,278 s each on 16 vCPUs (AMD EPYC).", "LAK single point with a core hole, and its absorption at that density, in VASP, 2 runs (167 to 168 atoms): 2,523 to 3,217 s each on 16 vCPUs (AMD EPYC).", "LAK ground state, with core levels and field gradients, in VASP, 2 runs (167 to 168 atoms): 1,138 to 1,178 s each on 16 vCPUs (AMD EPYC, Intel Xeon)."]}